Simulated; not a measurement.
{"formula": "TaNb14Pt", "space_group": "Cmmm", "property": "plasma frequency and Fermi velocity", "method": {"name": "r²SCAN", "program": "The DFT code and BoltzTraP2 26.3.1", "known_error": "In our tests on 28 metals, its plasma frequencies missed the measured ones by 13% in the median and were mostly too high, most of all in the magnets Fe and FeSn, at 1.7 and 2.6 times the measured."}, "notes": ["BoltzTraP2 interpolated the bands from 13515 irreducible k-points. The sums over the Fermi surface are at 300 K, without spin–orbit coupling. The plasma frequency is Drude's, unscreened. All electrons are taken to have one mean free path λ, which isn't calculated. Correlations that make electrons heavier are left out."], "values": {"plasma_frequency_eV": 5.59, "rms_fermi_velocity_1e5_m_per_s": 4.55, "resistivity_times_mean_free_path_1e-16_ohm_m2": 7.71, "lowest_plasma_frequency_eV": 4.85, "highest_plasma_frequency_eV": 6.64, "resistivity_times_mean_free_path_along_best_axis_1e-16_ohm_m2": 5.57, "resistivity_times_mean_free_path_along_worst_axis_1e-16_ohm_m2": 10.1}, "structure": {"cell": {"a": 6.564, "b": 9.434, "c": 9.165}, "sites": [["Ta", "2a", 0, 0, 0], ["Nb", "2c", 0.5, 0, 0.5], ["Nb", "2d", 0, 0, 0.5], ["Nb", "4e", 0.25, 0.25, 0], ["Nb", "4f", 0.25, 0.25, 0.5], ["Nb", "8n", 0, 0.2499, 0.2467], ["Nb", "8o", 0.2476, 0, 0.2494], ["Pt", "2b", 0.5, 0, 0]], "relaxed_in": "r²SCAN", "starting_structure": "a calculated one from the Alexandria database"}, "ground_state": {"method": "r²SCAN", "program": "dft", "energy_above_hull_meV_per_atom": 14, "magnetic_order": "none"}, "notes_on_the_results": {"notes": ["The plasma frequency is 6.64 eV along a, 5.11 along b and 4.85 along c, with a root mean square of 5.59. On their own k-mesh, these sums have 1.03 states per eV and atom at the Fermi level.", "The resistivity times λ is 5.57 × 10⁻¹⁶ Ω m² along a, 9.07 along b and 10.1 along c, with a harmonic mean of 7.71."]}, "run_times": {"this_property": ["r²SCAN single point with band energies, 37 runs (16 atoms, 144 k-points): from 13 s (bands at 55 k-points) to 78 s (bands at 845 k-points) on 16 vCPUs, summing to 32 min.", "BoltzTraP2, band interpolation and Boltzmann transport, 5 runs (16 atoms, 16 bands): from 5 s (55 irreducible k-points) to 34 s (2,316 irreducible k-points) on 4 vCPUs (AMD EPYC), summing to 61 s.", "BoltzTraP2, band interpolation and Boltzmann transport, 2 runs (16 atoms, 16 bands): 3.8 min (6,636 irreducible k-points) and 13 min (13,515 irreducible k-points) on 32 vCPUs (AMD EPYC).", "Together these used 18 vCPU-hours."]}}